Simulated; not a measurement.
{"material": "amorphous SiO₂/largely crystalline HfO₂ with an oxide layer of 75% Be and 25% Ge", "family": "dipole layers between amorphous silica and largely crystalline hafnia", "design": {"dopant": "Be", "codopant": "Ge", "share": 25}, "added_cations_1e14_per_cm2": {"Be": 5.44, "Ge": 1.81}, "method": "Learned potentials made this structure. NEP89 quenched the two films, and PET-MAD relaxed them, and then, with every mass set to 25 u, melted the middle of the stack at 5000 K, held it at 3200 K for 4.5 ps, cooled it to 1400 K in 9 ps and then to 100 K, and relaxed it. r²SCAN at 500 eV (PAW, Γ point, dipole correction) then relaxed it for up to 12 steps, towards 0.12 eV/Å. Atoms tagged 0 stayed where the potentials put them, and those tagged 2 moved as one body. The undoped stacks' and crystalline oxides' values were calculated beforehand in the DFT code, with the same PAW files. A threshold shift is the vacuum step of a blank, which is the same stack with a layer of HfO₂, less this stack's.", "check_against_measurements": "This method missed its check: for six elements, differences between mean shifts were 0.32 V off, where 0.25 was allowed and predicting no change gives 0.44. That supports a large change's direction, and not its size. The other quantities are unchecked. No measured shift was compared for Be. No measured shift was compared for Ge.", "limits": "There is no silicon channel, gate metal or fixed charge, and the layer was put at the interface by hand. The potentials have no explicit long-range electrostatics. PET-MAD's energies favour large dipoles more than r²SCAN's do, so it probably exaggerates differences between layers. The slab's free faces can set its gap. The melt's height is fixed by an assumed volume for each oxide, which the added thickness mostly repeats.", "note": "This is one small glass. Its step scatters from glass to glass by 0.6 to 1.2 V, depending on the layer, so only the mean of many is a prediction. A state's shares are as the DFT code divides it among the atoms, and another division would give other shares.", "zero_of_the_shifts": "The blank only adds HfO₂ to HfO₂, which should shift nothing, yet its vacuum step lies 0.26 ± 0.05 V from that of the stack with no layer, for an unknown cause. So the zero of these shifts is unsure by about that much, and those from the blank were mostly more negative than the measured ones.", "threshold_shift_of_all_cells_V": {"mean": 0.095, "standard_error": 0.079, "cells": 124, "mean_from_the_stack_with_no_layer": 0.355}, "r2SCAN": {"vacuum_step_hafnia_less_silica_eV": -2.547, "slab_gap_eV": 3.168, "highest_filled_state_shares": {"O": 0.95, "Si": 0.03, "Hf": 0.0, "Ge": 0.0, "Be": 0.01}, "lowest_empty_state_shares": {"O": 0.46, "Si": 0.0, "Hf": 0.53, "Ge": 0.0, "Be": 0.0}, "threshold_shift_V": 0.624, "largest_force_left_eV_per_angstrom": 0.072, "dopants": {"Be": {"effective_coordination_number": 3.04, "oxygen_bond_angstrom": 1.567, "share_of_its_oxygens_on_Si": 0.41, "share_of_its_oxygens_on_Hf": 0.71}, "Ge": {"effective_coordination_number": 3.95, "oxygen_bond_angstrom": 1.749, "share_of_its_oxygens_on_Si": 0.38, "share_of_its_oxygens_on_Hf": 0.5}}, "Si_O_Si_bridges": 39, "oxygens_on_one_Si": 18, "O_O_bonds": 0}, "structure_from_the_learned_potentials": {"cell_angstrom": [10.5, 10.5, 28.0], "elements": "O O O O O Si O Si O O O O Si O Si O Si O Si O O O O Si O Si Si Si O Si O O O Si O Si Si O Si Si O O Si O O Si O Si O O O O O O O Si Si O O O O Si O O O O O O Si O O Si O O O O Hf O Hf Hf Hf Hf O O O O O O O Hf O O O O O O Hf O Hf Hf O O O O O O Hf O O O O Hf O Hf O O O Hf O Hf O O O O Hf O O O O O Hf Hf Hf O O Hf Hf O O Hf O Hf Hf Hf Ge O O O O Be O Be O Ge O Be Be Be O O O Be", "tags": "111010001010100110011111111010010001111111010010001100111010000001000010112111222221212221211121221211112122112121212222221122122212111112112112111111111111111111", "positions_angstrom": [[3.544, 2.036, 10.034], [2.418, 7.878, 10.086], [6.186, 5.374, 11.414], [7.817, 4.798, 8.032], [6.03, 8.112, 11.372], [1.522, 1.25, 6.281], [5.402, 3.393, 7.775], [4.64, 0.647, 6.412], [9.416, 3.132, 18.407], [2.52, 8.545, 5.461], [3.622, 4.497, 9.754], [1.077, 5.396, 6.762], [4.138, 0.688, 9.393], [9.558, 6.74, 7.993], [8.636, 4.002, 6.875], [9.48, 1.013, 9.331], [2.297, 8.079, 11.708], [3.071, 0.876, 6.167], [10.462, 2.067, 8.634], [7.37, 8.46, 14.316], [1.253, 9.231, 12.193], [7.499, 6.794, 9.658], [4.271, 9.638, 14.93], [2.516, 3.31, 10.264], [9.854, 2.712, 14.477], [0.003, 10.103, 12.705], [9.536, 1.268, 14.998], [1.106, 8.886, 6.178], [7.634, 0.726, 11.264], [4.436, 5.568, 5.78], [0.708, 10.421, 5.718], [1.009, 2.945, 9.655], [4.964, 9.688, 5.778], [10.241, 6.297, 6.573], [1.336, 2.779, 5.675], [8.608, 7.98, 13.408], [6.37, 4.18, 12.55], [7.984, 4.322, 12.918], [2.47, 6.714, 18.029], [9.017, 1.334, 10.873], [3.72, 8.712, 12.221], [9.531, 5.362, 10.24], [2.011, 4.146, 6.308], [10.29, 0.913, 11.816], [1.316, 8.785, 7.805], [4.153, 4.334, 8.259], [0.141, 0.15, 14.293], [5.995, 3.208, 6.25], [0.04, 7.7, 5.795], [4.352, 5.691, 7.4], [2.245, 3.913, 11.72], [3.901, 7.241, 17.507], [7.597, 3.036, 6.145], [9.241, 5.176, 5.906], [2.835, 10.272, 9.213], [5.128, 9.389, 11.723], [6.932, 6.8, 11.174], [9.753, 3.099, 7.616], [5.999, 2.698, 12.138], [5.626, 4.54, 5.386], [3.855, 8.33, 7.7], [4.02, 8.399, 6.07], [4.667, 7.1, 5.334], [5.421, 1.825, 5.646], [1.115, 1.322, 7.826], [5.046, 10.382, 10.452], [2.792, 3.655, 7.661], [5.012, 0.698, 7.996], [2.661, 8.774, 8.722], [3.067, 4.83, 5.266], [5.738, 10.452, 12.807], [8.626, 5.834, 8.961], [6.191, 6.693, 16.107], [2.95, 10.148, 17.49], [2.292, 1.967, 22.733], [0.317, 9.001, 17.278], [4.078, 9.005, 18.648], [5.971, 8.303, 18.8], [7.541, 8.365, 22.306], [2.29, 5.779, 21.211], [0.541, 8.366, 22.309], [0.541, 3.115, 22.308], [7.541, 6.892, 20.918], [1.11, 3.305, 17.193], [0.54, 9.617, 20.724], [8.453, 8.215, 18.233], [0.542, 1.644, 20.918], [5.792, 7.22, 22.732], [0.542, 4.366, 20.726], [4.808, 5.545, 15.38], [9.289, 9.659, 22.679], [8.204, 5.194, 17.518], [1.853, 8.674, 15.061], [5.519, 4.664, 13.849], [9.29, 1.967, 22.732], [5.898, 3.724, 17.113], [4.042, 8.365, 22.309], [7.54, 1.642, 20.918], [1.135, 6.76, 14.771], [5.79, 5.778, 21.21], [5.701, 2.832, 19.355], [1.378, 6.417, 16.87], [5.189, 1.41, 15.453], [5.913, 5.53, 19.059], [2.29, 7.218, 22.734], [3.633, 2.31, 17.916], [5.79, 0.529, 21.208], [9.291, 7.218, 22.734], [5.502, 0.245, 19.06], [2.628, 5.405, 18.984], [4.039, 4.365, 20.727], [10.422, 8.278, 18.969], [7.54, 9.616, 20.722], [4.388, 4.15, 18.598], [4.039, 9.615, 20.725], [7.582, 1.633, 17.852], [2.288, 9.66, 22.682], [2.29, 0.53, 21.209], [0.541, 6.893, 20.919], [9.291, 0.53, 21.207], [5.791, 1.969, 22.733], [5.79, 4.41, 22.684], [10.486, 5.107, 15.387], [10.08, 6.272, 18.872], [7.541, 3.114, 22.309], [4.041, 1.643, 20.919], [9.282, 0.243, 19.074], [4.04, 6.891, 20.922], [7.538, 4.366, 20.725], [2.288, 4.41, 22.685], [5.597, 1.592, 17.398], [9.291, 5.779, 21.209], [7.414, 9.935, 18.568], [8.994, 2.943, 10.836], [9.164, 9.247, 12.57], [6.412, 10.131, 14.789], [1.333, 10.227, 16.216], [9.29, 4.408, 22.682], [2.092, 7.977, 19.034], [10.282, 4.808, 17.445], [5.791, 9.66, 22.682], [6.977, 6.817, 17.839], [7.45, 3.637, 18.63], [4.041, 3.114, 22.31], [2.602, 2.835, 16.562], [8.042, 0.782, 14.711], [6.454, 10.068, 16.803], [10.059, 1.02, 16.553], [2.536, 1.437, 15.465], [3.918, 0.638, 15.175], [8.14, 6.905, 12.277], [10.137, 4.14, 14.241], [1.826, 6.684, 12.491], [9.236, 4.41, 11.69], [3.484, 4.386, 16.413], [1.513, 5.12, 12.17], [3.4, 8.394, 14.828], [9.299, 1.549, 17.964], [9.897, 7.464, 14.252], [3.414, 6.809, 14.717], [0.07, 4.764, 12.806], [6.43, 1.255, 11.989]]}, "structure_after_r2SCAN": {"cell_angstrom": [10.5, 10.5, 28.0], "elements": "O O O O O Si O Si O O O O Si O Si O Si O Si O O O O Si O Si Si Si O Si O O O Si O Si Si O Si Si O O Si O O Si O Si O O O O O O O Si Si O O O O Si O O O O O O Si O O Si O O O O Hf O Hf Hf Hf Hf O O O O O O O Hf O O O O O O Hf O Hf Hf O O O O O O Hf O O O O Hf O Hf O O O Hf O Hf O O O O Hf O O O O O Hf Hf Hf O O Hf Hf O O Hf O Hf Hf Hf Ge O O O O Be O Be O Ge O Be Be Be O O O Be", "tags": "111010001010100110011111111010010001111111010010001100111010000001000010112111222221212221211121221211112122112121212222221122122212111112112112111111111111111111", "positions_angstrom": [[3.566, 2.007, 10.052], [2.473, 7.816, 10.048], [6.206, 5.335, 11.416], [7.817, 4.798, 8.032], [6.09, 8.072, 11.42], [1.522, 1.25, 6.281], [5.402, 3.393, 7.775], [4.64, 0.647, 6.412], [9.733, 2.802, 18.362], [2.52, 8.545, 5.461], [3.626, 4.477, 9.758], [1.077, 5.396, 6.762], [4.148, 0.663, 9.395], [9.558, 6.74, 7.993], [8.636, 4.002, 6.875], [9.481, 1.001, 9.312], [2.338, 8.006, 11.659], [3.071, 0.876, 6.167], [10.462, 2.067, 8.634], [7.451, 8.276, 14.248], [1.311, 9.184, 12.072], [7.494, 6.783, 9.649], [4.426, 9.453, 14.858], [2.532, 3.277, 10.26], [9.96, 2.583, 14.515], [0.074, 10.031, 12.637], [9.728, 1.103, 14.979], [1.106, 8.886, 6.178], [7.657, 0.663, 11.254], [4.436, 5.568, 5.78], [0.708, 10.421, 5.718], [1.016, 2.934, 9.664], [4.964, 9.688, 5.778], [10.241, 6.297, 6.573], [1.336, 2.779, 5.675], [8.718, 7.843, 13.363], [6.378, 4.112, 12.524], [7.982, 4.245, 12.921], [2.755, 6.43, 17.942], [9.03, 1.294, 10.854], [3.758, 8.617, 12.23], [9.524, 5.322, 10.228], [2.011, 4.146, 6.308], [10.301, 0.853, 11.788], [1.316, 8.785, 7.805], [4.153, 4.334, 8.259], [0.314, 0.045, 14.212], [5.995, 3.208, 6.25], [0.04, 7.7, 5.795], [4.352, 5.691, 7.4], [2.279, 3.854, 11.732], [4.174, 6.928, 17.343], [7.597, 3.036, 6.145], [9.241, 5.176, 5.906], [2.833, 10.26, 9.241], [5.157, 9.337, 11.723], [6.965, 6.752, 11.17], [9.753, 3.099, 7.616], [5.999, 2.641, 12.073], [5.626, 4.54, 5.386], [3.855, 8.33, 7.7], [4.02, 8.399, 6.07], [4.667, 7.1, 5.334], [5.421, 1.825, 5.646], [1.115, 1.322, 7.826], [5.049, 10.328, 10.453], [2.792, 3.655, 7.661], [5.012, 0.698, 7.996], [2.661, 8.774, 8.722], [3.067, 4.83, 5.266], [5.778, 10.402, 12.8], [8.626, 5.834, 8.961], [6.497, 6.41, 16.047], [3.234, 9.891, 17.436], [2.611, 1.646, 22.648], [0.656, 8.774, 17.228], [4.391, 8.716, 18.535], [6.282, 7.979, 18.691], [7.861, 8.044, 22.222], [2.609, 5.458, 21.126], [0.86, 8.045, 22.224], [0.861, 2.794, 22.224], [7.861, 6.571, 20.834], [1.411, 3.1, 17.059], [0.86, 9.296, 20.639], [8.77, 7.938, 18.064], [0.861, 1.323, 20.834], [6.112, 6.899, 22.648], [0.861, 4.046, 20.641], [4.904, 5.547, 15.336], [9.608, 9.338, 22.595], [8.49, 4.836, 17.441], [1.964, 8.558, 14.908], [5.522, 4.573, 13.823], [9.61, 1.646, 22.647], [6.24, 3.333, 17.114], [4.361, 8.044, 22.225], [7.86, 1.321, 20.833], [1.246, 6.632, 14.71], [6.11, 5.458, 21.126], [5.994, 2.508, 19.339], [1.601, 6.202, 16.834], [5.399, 1.206, 15.418], [6.226, 5.23, 18.978], [2.61, 6.897, 22.65], [3.898, 2.066, 17.84], [6.109, 0.208, 21.123], [9.61, 6.897, 22.649], [5.799, -0.081, 19.012], [2.935, 5.122, 18.897], [4.358, 4.044, 20.642], [10.718, 8.012, 18.879], [7.86, 9.295, 20.638], [4.718, 3.86, 18.547], [4.358, 9.294, 20.64], [7.874, 1.265, 17.831], [2.608, 9.339, 22.598], [2.61, 0.209, 21.124], [0.861, 6.572, 20.835], [9.61, 0.209, 21.122], [6.11, 1.648, 22.648], [6.11, 4.09, 22.6], [10.684, 4.947, 15.347], [10.293, 5.982, 18.846], [7.86, 2.793, 22.224], [4.36, 1.322, 20.835], [9.61, -0.107, 18.999], [4.36, 6.57, 20.838], [7.858, 4.045, 20.641], [2.607, 4.089, 22.601], [5.848, 1.288, 17.37], [9.611, 5.458, 21.125], [7.704, 9.619, 18.461], [8.998, 2.902, 10.844], [9.253, 9.138, 12.56], [6.583, 9.976, 14.726], [1.587, 10.059, 16.151], [9.61, 4.087, 22.597], [2.425, 7.69, 18.962], [10.544, 4.534, 17.394], [6.111, 9.339, 22.597], [7.322, 6.493, 17.75], [7.755, 3.279, 18.577], [4.36, 2.793, 22.225], [2.918, 2.639, 16.47], [8.237, 0.581, 14.733], [6.629, 9.795, 16.735], [10.313, 0.784, 16.506], [2.78, 1.246, 15.379], [4.135, 0.457, 15.073], [8.234, 6.795, 12.214], [10.253, 4.0, 14.214], [1.838, 6.616, 12.437], [9.214, 4.38, 11.681], [3.833, 4.173, 16.362], [1.506, 5.051, 12.124], [3.494, 8.286, 14.605], [9.58, 1.236, 17.922], [9.982, 7.312, 14.23], [3.494, 6.704, 14.586], [0.083, 4.673, 12.776], [6.437, 1.199, 11.945]]}, "run_times": ["melt and quench of 2 cells with the learned potential PET-MAD, 64 runs (162 atoms): 2,275 to 5,627 s each on 4 vCPUs (AMD EPYC, Intel Xeon).", "r²SCAN relaxation, 128 runs (162 atoms): 109 to 960 s each on 16 vCPUs (AMD EPYC, Intel Xeon).", "HSE06 single point, 4 runs (162 atoms): 334 to 816 s each on 16 vCPUs (AMD EPYC, Intel Xeon)."]}